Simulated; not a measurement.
{"formula": "La3RuTe2", "space_group": "I4/mmm", "property": "Mössbauer parameters", "of": {"nucleus": "99Ru"}, "method": {"name": "r²SCAN+rVV10", "program": "dft", "known_error": "In our tests its isomer shifts missed 11 measured ones by 0.06 mm/s on average, of a range of 1.9."}, "notes": ["The parameters are for atoms at rest. Velocities are for the γ ray of 89.4 keV. The coupling is eQVzz, for the excited level's tabulated quadrupole moment Q of +231 mb (Stone, IAEA, INDC(NDS)-0833, 2021).", "The isomer shift is against Ru metal, from the density at the nucleus by a straight line that is fitted to the measured shifts of 11 sites. Four of those are complex ions, which we calculated in salts of our own choice. We haven't compared this nucleus's calculated couplings with measured ones.", "Spin–orbit coupling is left out, which can move the gradients at and beside Te. In our tests it moved some heavy elements' by next to nothing, and Bi's in Bi₂Se₃ by over half."], "values": {"sites": {"Ru": {"isomer_shift_mm_per_s": 0.27, "quadrupole_coupling_mm_per_s": 1.27, "Vzz_1e21_V_per_m2": 16.4, "asymmetry": 0, "Vzz_axis": "along c (towards a neighbouring La)"}}}, "structure": {"cell": {"a": 4.492, "c": 18.815}, "sites": [["La", "2a", 0, 0, 0], ["La", "4e", 0, 0, 0.362], ["Ru", "2b", 0, 0, 0.5], ["Te", "4e", 0, 0, 0.176]], "relaxed_in": "r²SCAN+rVV10", "starting_structure": "a calculated one from the Alexandria database"}, "ground_state": {"method": "r²SCAN+rVV10", "program": "dft", "energy_above_hull_meV_per_atom": 47, "magnetic_order": "none"}, "notes_on_the_results": {"notes": ["By Löwdin's projections, Ru's d orbitals hold 7.54 electrons, and dxy + dx²−y² − (dxz + dyz)/2 − dz² is +0.14, with z along the axis of Vzz. These counts move charge from anions to cations, so they compare only between sites with like neighbours, and to about 0.03 electron. A positive imbalance makes Vzz more positive, but uneven p orbitals, which aren't counted, often outweigh it."]}, "run_times": {"this_property": ["r²SCAN+rVV10 single point with electric field gradients (6 atoms, 1,944 k-points): 13 s on 16 vCPUs (AMD EPYC).", "r²SCAN+rVV10 single point with electric field gradients (6 atoms, 1,125 k-points): 29 s on 4 vCPUs (AMD EPYC).", "r²SCAN+rVV10 single point (6 atoms, 512 k-points): 31 s on 4 vCPUs (AMD EPYC).", "Together these used 7.5 vCPU-minutes."]}}